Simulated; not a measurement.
{"formula": "Ba2GdO4", "space_group": "I4/mmm", "property": "relaxed structure and formation energy", "method": {"name": "r²SCAN", "program": "dft", "known_error": "On oxides and halides in our tests, it missed measured formation enthalpies by 0.07 eV per atom and volumes by 1% on average. Its competing phases and elements may have used one too. Put on one zero, their energies agreed within 0.13 meV per atom in nine of ten, but about one magnetic run in fifty ended in another state."}, "notes": ["A learned potential took the relaxation's first steps, and DFT finished it. No distortion of lower symmetry was looked for, except any that an order of spins or orbitals brings, so the crystal may be unstable against one.", "The hull is built from a list of measured and predicted phases of these elements, in the same method. Most of those were relaxed by a learned potential and then loosely by DFT, which in a few left the potential's cell as it was.", "The states at the Fermi level are averaged over about 0.1 eV.", "A label such as O1 counts that element's sites, in the structure's order.", "The formation energy is relative to bcc Ba, ferromagnetic hcp Gd and O₂ molecules.", "Our list of phases has no other structure of this formula, so none was compared.", "Without a U, r²SCAN can turn an insulating oxide or halide with moments into a metal.", "r²SCAN can choose the wrong magnetic order in a metal."], "values": {"formation_energy_eV_per_atom": -2.889, "energy_above_hull_meV_per_atom": 86, "cohesive_energy_eV_per_atom": 5.67, "band_gap_eV": 0.0, "states_at_fermi_level_per_eV_per_atom": 0.65, "unenhanced_sommerfeld_coefficient_mJ_per_K2_per_mol_of_atoms": 1.54, "density_g_per_cm3": 6.35, "volume_Å3_per_atom": 18.52, "magnetic_order": "ferromagnetic", "kind_of_order_is_decided_in_this_method": true, "net_moment_μB_per_formula_unit": 6.0, "dimensions_of_bonding": 3, "is_polar": false, "nearest_neighbours_Å": {"Gd–O": 2.2, "Ba–O": 2.52}, "neighbours": {"Ba": "9 O (1 at 2.52, 4 at 2.94 and 4 at 3.12 Å)", "Gd": "6 O (4 at 2.20 and 2 at 2.25 Å) [GdO₆ octahedron]", "O1": "2 Gd at 2.20 Å (180° apart) and 4 Ba at 2.94 Å", "O2": "1 Gd at 2.25 Å and 5 Ba (1 at 2.52 and 4 at 3.12 Å)"}, "shortest_distances_of_other_pairs_Å": {"Ba–Gd": 3.67, "Ba–Ba": 3.9}, "lowest_mixture_of_other_formulas": [{"formula": "BaGd2O4", "space_group": "Pnma", "share_of_atoms": 0.5, "formation_energy_eV_per_atom": -3.479, "structure_is_from": "the Materials Project"}, {"formula": "BaO", "space_group": "Fm-3m", "share_of_atoms": 0.286, "formation_energy_eV_per_atom": -2.759, "structure_is_from": "the Materials Project"}, {"formula": "BaO2", "space_group": "I4/mmm", "share_of_atoms": 0.214, "formation_energy_eV_per_atom": -2.087, "structure_is_from": "the Materials Project"}], "energy_above_that_mixture_meV_per_atom": 86}, "structure": {"cell": {"a": 4.391, "c": 13.448}, "sites": [["Ba", "4e", 0, 0, 0.3551], ["Gd", "2a", 0, 0, 0], ["O", "4c", 0, 0.5, 0], ["O", "4e", 0, 0, 0.1676]], "relaxed_in": "r²SCAN", "before_relaxation": {"source": "a calculated one from the Alexandria database", "space_group": "I4/mmm", "cell": {"a": 4.437, "c": 13.554}, "sites": [["Ba", "4e", 0, 0, 0.3561], ["Gd", "2a", 0, 0, 0], ["O", "4c", 0, 0.5, 0], ["O", "4e", 0, 0, 0.1665]]}}, "notes_on_the_results": {"notes": ["The relaxed crystal is itself among the listed phases, one from Alexandria."]}, "run_times": {"relaxation_and_ground_state": ["The learned potential PET-OMat, first guess at the structure, which DFT may not use (7 atoms): 7 s on 4 vCPUs (Intel Xeon).", "r²SCAN single point, 11 runs (spin-polarised): from 8 s (7 atoms, 64 k-points) to 29 s (7 atoms, 784 k-points) on 4 vCPUs (AMD EPYC), summing to 2.9 min.", "r²SCAN single point, 6 runs (spin-polarised): from 11 s to 26 s (both of those: 14 atoms, 128 k-points, light settings) on 16 vCPUs (AMD EPYC), summing to 1.7 min.", "r²SCAN relaxation, 4 runs (spin-polarised): from 13 s (7 atoms, 288 k-points, 6 steps) to 47 s (28 atoms, 196 k-points, 5 steps) on 16 vCPUs (AMD EPYC), summing to 90 s.", "r²SCAN single point with band energies (7 atoms, 784 k-points, bands at 172 k-points, spin-polarised): 18 s on 16 vCPUs (AMD EPYC).", "r²SCAN single point with band energies (7 atoms, 784 k-points, bands at 14 k-points, spin-polarised): 25 s on 4 vCPUs (AMD EPYC).", "Together these used 69 vCPU-minutes."]}}